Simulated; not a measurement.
{"formula": "Cs3TbF6", "space_group": "Fm-3m", "property": "electronic permittivity and Born charges", "method": {"name": "HSE06 perturbation theory, with the ions held, on the structure from r²SCAN", "program": "our DFT code", "known_error": "In our tests of HSE06 on 19 crystals without moments, the electronic permittivity was typically 2% from the measured one, and at worst 35% too low, but no tested crystal had 4f in the core."}, "notes": ["The indices and the reflectance, at normal incidence, hold well below the gap and above the vibrations, and the polarisability is by Clausius and Mossotti's relation.", "Tensors have x along a and y in the plane of a and b, and a Born tensor is that of the atom at its site's listed position, with a row for each direction of the field. An element's sites are numbered in the structure's order.", "The remaining notes are on the crystal's structure and ground state.", "A real form can lie above another if it is made at high pressure or temperature. DFT can also misrank two forms, as r²SCAN puts rutile above anatase, and hcp Co above bcc.", "Tb is calculated as trivalent, with its 4f electrons held in the core, so their moment and levels are left out. Its PAW file is pslibrary's, regenerated with an added f projector that was set by agreement with VASP.", "Tb's filled 4f level can really lie above the anions' bands, and narrow the gap greatly.", "The gap in r²SCAN is usually too narrow, unless a real 4f level lies inside it."], "caution": "Some of these results are doubtful; see the notes after them.", "structure": {"cell": {"a": 9.96}, "sites": [["Cs", "4a", 0, 0, 0], ["Cs", "8c", 0.25, 0.25, 0.25], ["Tb", "4b", 0.5, 0.5, 0.5], ["F", "24e", 0.2812, 0, 0]], "relaxed_in": "r²SCAN", "starting_structure": "a calculated one from the Materials Project"}, "values": {"electronic_permittivity": 2.07, "refractive_index": 1.44, "principal_refractive_indices": [1.438, 1.438, 1.438], "birefringence": 0.0, "reflectance_below_the_gap": 0.032, "electronic_polarisability_Å3_per_formula_unit": 15.5, "electronic_permittivity_tensor": [[2.07, 0, 0], [0, 2.07, 0], [0, 0, 2.07]], "born_charges_e": [{"site": "Cs1", "mean": 1.36}, {"site": "Cs2", "mean": 1.27}, {"site": "Tb", "mean": 3.54}, {"site": "F", "mean": -1.24, "tensor": [[-1.9, 0, 0], [0, -0.91, 0], [0, 0, -0.91]]}]}, "ground_state": {"method": "r²SCAN", "program": "our DFT code", "energy_above_hull_meV_per_atom": 38, "magnetic_order_without_4f_moments": "none"}, "notes_on_the_results": {"notes": ["The structure's stability wasn't tested in HSE06. In r²SCAN a vibration at Γ is imaginary, at 88i cm⁻¹.", "The remaining notes are on the crystal's structure and ground state.", "The crystal lies 38 meV per atom above another structure of this formula, one from OQMD in space group P2_1/c."]}, "run_times": {"this_property": ["Our DFT code, HSE06 single point (10 atoms, 2×2×2 k-mesh): 12 s on 16 vCPUs (AMD EPYC).", "Our DFT code, HSE06 DFPT permittivity and Born charges with their ground state (10 atoms, 2×2×2 k-mesh, 2×2×2 k-mesh for the field's response in a reduced basis, 6×6×6 k-mesh for the sum of the electric susceptibility, 2×2×2 k-mesh for the exact exchange in that response): 4.2 min on 16 vCPUs (AMD EPYC).", "Together these used 70 vCPU-minutes."]}}